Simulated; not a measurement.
{"formula": "C12H18MnO14S2", "space_group": "P-1", "property": "band gap and magnetic moments under pressure", "method": {"name": "r²SCAN+U+rVV10 (U = 1.7 eV on Mn), from cells of slightly less and more volume with the shape and atoms relaxed, at 0 K", "program": "dft", "known_error": "In our tests of r²SCAN on nine mostly stiff crystals without moments, the gap's dE/d ln V was on average 1.0 eV from the measured one and its dE/dP 7 meV per GPa, though a soft crystal's error per GPa can be many times that, and those tests say nothing of a magnet's slopes."}, "notes": ["Its molecules, chains or layers are only weakly bound to one another, so the modulus, and any slope per GPa, is rough.", "The remaining notes are on the crystal's structure and ground state.", "In our tests on oxides of divalent Mn or Ni, the gap in r²SCAN with a U was mostly too narrow, by up to 1.8 eV.", "r²SCAN+U+rVV10 can choose the wrong magnetic order, or give one to a crystal that really has none."], "caution": "The crystal's structure or ground state is in some doubt; see the notes after the results.", "values": {"gap_slope_with_pressure_meV_per_GPa": -175, "gap_slope_with_log_volume_eV": 2.78, "least_direct_gap_slope_with_log_volume_eV": 2.89, "log_moment_slope_with_log_volume": 0.0, "hydrostatic_bulk_modulus_GPa": 16.0}, "structure": {"cell": {"a": 6.432, "b": 8.048, "c": 9.721, "alpha": 65.9, "beta": 86.64, "gamma": 79.98}, "sites": [["Mn", "1a", 0, 0, 0], ["H", "2i", -0.0042, 0.4672, 0.7415], ["H", "2i", 0.0759, 0.0703, 0.2548], ["H", "2i", 0.1243, 0.0321, 0.7074], ["H", "2i", 0.2422, 0.55, 0.9009], ["H", "2i", 0.3315, 0.1746, 0.0144], ["H", "2i", 0.3053, 0.74, 0.1816], ["H", "2i", 0.2906, 0.1583, 0.4319], ["H", "2i", 0.3227, 0.7155, 0.031], ["H", "2i", 0.3595, 0.1476, 0.8612], ["C", "2i", 0.1257, 0.5429, 0.6997], ["C", "2i", 0.2558, 0.5872, 0.7811], ["C", "2i", 0.3997, 0.7119, 0.5418], ["C", "2i", 0.4133, 0.6847, 0.6925], ["C", "2i", 0.4383, 0.2509, 0.2371], ["C", "2i", 0.4715, 0.2027, 0.5912], ["O", "2i", 0.0248, 0.9754, 0.786], ["O", "2i", 0.2216, 0.7262, 0.1072], ["O", "2i", 0.269, 0.1283, 0.9502], ["O", "2i", 0.2837, 0.1731, 0.3159], ["O", "2i", 0.3116, 0.1374, 0.5741], ["O", "2i", 0.4614, 0.2712, 0.1044], ["O", "2i", 0.4774, 0.8012, 0.2855], ["S", "2i", 0.1917, 0.6207, 0.5147]], "relaxed_in": "r²SCAN+U+rVV10 (U = 1.7 eV on Mn)", "starting_structure": "a measured one from the Crystallography Open Database"}, "ground_state": {"method": "r²SCAN+U+rVV10", "program": "dft", "energy_above_hull_meV_per_atom": 106, "band_gap_eV": 1.92, "magnetic_order": "ferromagnetic", "kind_of_order_is_decided_in_this_method": false}, "notes_on_the_results": {"notes": ["With 2% less and more volume (steps of 0.02 in ln V), and the shape and atoms relaxed, in the same magnetic order, the pressure changes by +0.35 and −0.29 GPa, which is a bulk modulus of 16.0 GPa. Each 1% of volume changes a by 0.11%, b by 0.69% and c by 0.12%, and the angles too.", "The r²SCAN+U+rVV10 gap changes by −57 meV when squeezed and by +54 meV when stretched, so dE/d ln V is 2.78 eV and dE/dP is −174.6 meV per GPa.", "The least direct gap changes by −59 meV when squeezed and by +56 meV when stretched, so its dE/d ln V is 2.89 eV and its dE/dP is −180.9 meV per GPa.", "The integral of the spin density's size, which is 0.11 μB per atom, changes by 0.00% when squeezed and by 0.00% when stretched, so d ln m/d ln V is 0.00. The net moment doesn't change.", "The remaining notes are on the crystal's structure and ground state.", "Its volume ends 8% smaller than in the measured structure from which it began. The calculation leaves out thermal and zero-point expansion.", "The magnetic order is undecided, since the lowest states are too close to rank with confidence."]}, "run_times": {"this_property": ["r²SCAN+U+rVV10 relaxation in a fixed cell, 11 runs (47 atoms, 96 k-points, spin-polarised): from 71 s (1 step) to 3.4 min (8 steps) on 16 vCPUs, summing to 25 min.", "r²SCAN+U+rVV10 single point with band energies, 3 runs (47 atoms, 96 k-points, spin-polarised): from 44 s (bands at 81 k-points) to 77 s (bands at 80 k-points) on 16 vCPUs, summing to 2.9 min.", "Together these used 7.5 vCPU-hours."]}}